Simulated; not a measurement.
{"formula": "Y2Cu2In", "space_group": "P4/mbm", "property": "phonon spectrum", "method": {"name": "harmonic phonons by finite displacements in r²SCAN", "program": "The DFT code for the forces and phonopy 4.13 for the interpolation, with our own scripts for the force constants and sums", "known_error": "In our tests on crystals that r²SCAN makes metals without moments, the entropy at 298 K was typically 2% from the measured one and at worst 13% too low (13 crystals), the highest optical frequency at Γ, without any longitudinal shift, typically 4% and at worst 14% (14), and the zone's boundary wasn't tested."}, "notes": ["The force constants are from frozen waves at 7 distinct wavevectors, on a superlattice that is at least 14 Å across.", "The electrons are smeared by 0.15 eV, which weakens any anomaly that comes from the Fermi surface.", "The sums over the modes are given whether or not the crystal survives to each temperature, and leave out anharmonicity, thermal expansion and the electrons' part.", "The k-points can move a metal's low modes far: in our tests a denser mesh raised one by half in one metal, and made a large imaginary one real in another.", "An instability that the Fermi surface causes between the calculated wavevectors could be missed, as could a weak one to a uniform strain.", "The Debye temperature is that of a Debye spectrum with the same mean frequency, and can lie far from the usual one, which rests on the sound waves.", "The dispersion's lines are in the reciprocal axes of the conventional cell, and run from Γ up to the wave that doubles the primitive cell. A point with * is interpolated, which is least sure for the lowest branches, and can make a real mode imaginary."], "values": {"has_imaginary_modes": false, "highest_frequency_cm-1": 196, "optical_frequencies_at_gamma_cm-1": [76, 76, 87, 88, 91, 99, 100, 107, 107, 108, 111, 111, 129, 129, 135, 137, 149, 149, 150, 151, 151, 154, 166, 166, 171, 181, 196], "frequencies_at_zone_boundary_cm-1": {"A": [39, 39, 76, 76, 86, 86, 88, 88, 90, 90, 107, 107, 113, 113, 114, 114, 121, 121, 124, 124, 143, 143, 154, 154, 168, 168, 170, 170, 191, 191], "Z": [46, 47, 60, 78, 78, 87, 87, 100, 103, 103, 104, 104, 109, 109, 118, 121, 125, 126, 126, 128, 145, 149, 152, 152, 157, 174, 178, 178, 178, 193], "R": [50, 50, 67, 67, 85, 85, 88, 88, 94, 94, 106, 106, 115, 115, 121, 121, 123, 123, 128, 128, 148, 148, 152, 152, 170, 170, 170, 170, 190, 190], "X": [50, 50, 56, 56, 72, 72, 88, 88, 96, 96, 103, 103, 112, 112, 113, 113, 142, 142, 143, 143, 148, 148, 153, 153, 162, 162, 163, 163, 192, 192], "M": [56, 56, 60, 60, 73, 73, 81, 81, 96, 96, 109, 109, 114, 114, 118, 118, 130, 130, 137, 137, 150, 150, 151, 151, 160, 160, 167, 167, 189, 189]}, "dispersion_cm-1": {"(ζ, 0, 0)": {"ζ = 0": [0, 0, 0, 76, 76, 87, 88, 91, 99, 100, 107, 107, 108, 111, 111, 129, 129, 135, 137, 149, 149, 150, 151, 151, 154, 166, 166, 171, 181, 196], "ζ = 1/4*": [26, 29, 46, 70, 74, 79, 84, 96, 96, 98, 98, 108, 110, 112, 117, 119, 136, 136, 140, 147, 147, 151, 151, 154, 158, 161, 166, 169, 185, 195], "ζ = 1/2": [50, 50, 56, 56, 72, 72, 88, 88, 96, 96, 103, 103, 112, 112, 113, 113, 142, 142, 143, 143, 148, 148, 153, 153, 162, 162, 163, 163, 192, 192]}, "(ζ, ζ, 0)": {"ζ = 0": [0, 0, 0, 76, 76, 87, 88, 91, 99, 100, 107, 107, 108, 111, 111, 129, 129, 135, 137, 149, 149, 150, 151, 151, 154, 166, 166, 171, 181, 196], "ζ = 1/4*": [30, 40, 65, 66, 70, 80, 80, 87, 96, 97, 102, 108, 108, 113, 115, 128, 128, 139, 139, 145, 149, 149, 152, 155, 156, 162, 167, 167, 187, 194], "ζ = 1/2": [56, 56, 60, 60, 73, 73, 81, 81, 96, 96, 109, 109, 114, 114, 118, 118, 130, 130, 137, 137, 150, 150, 151, 151, 160, 160, 167, 167, 189, 189]}, "(0, 0, ζ)": {"ζ = 0": [0, 0, 0, 76, 76, 87, 88, 91, 99, 100, 107, 107, 108, 111, 111, 129, 129, 135, 137, 149, 149, 150, 151, 151, 154, 166, 166, 171, 181, 196], "ζ = 1/4*": [56, 56, 72, 72, 80, 80, 88, 88, 92, 99, 106, 114, 118, 118, 121, 121, 127, 127, 127, 138, 138, 150, 158, 158, 166, 167, 167, 167, 189, 190], "ζ = 1/2": [46, 47, 60, 78, 78, 87, 87, 100, 103, 103, 104, 104, 109, 109, 118, 121, 125, 126, 126, 128, 145, 149, 152, 152, 157, 174, 178, 178, 178, 193]}}, "density_of_states": {"bin_width_cm-1": 10, "percent_of_modes": [0, 0, 0, 1, 2, 4, 3, 6, 8, 6, 9, 9, 8, 7, 8, 8, 9, 3, 3, 3]}, "mean_frequency_cm-1": 121, "mean_frequency_by_element_cm-1": {"Y": 125, "Cu": 130, "In": 93}, "debye_temperature_of_the_mean_frequency_K": 231, "widest_gap_cm-1": 0, "zero_point_energy_meV_per_atom": 22.4, "vibrational_free_energy_meV_per_atom": {"50 K": 22, "100 K": 16, "200 K": -9, "298 K": -45, "600 K": -202, "1000 K": -469}, "vibrational_entropy_J_per_K_mol_atoms": {"50 K": 5.3, "100 K": 15.9, "200 K": 30.9, "298 K": 40.4, "600 K": 57.6, "1000 K": 70.2}, "isochoric_heat_capacity_J_per_K_mol_atoms": {"50 K": 10.7, "100 K": 19.3, "200 K": 23.3, "298 K": 24.2, "600 K": 24.8, "1000 K": 24.9}, "isochoric_specific_heat_at_298_K_J_per_g_K": 0.288, "mean_on_site_force_constant_N_per_m": {"Y": 90, "Cu": 68, "In": 63}, "rms_displacement_along_one_axis_at_298_K_Å": {"Y": 0.093, "Cu": 0.103, "In": 0.104}, "rms_displacement_along_one_axis_at_0_K_Å": {"Y": 0.042, "Cu": 0.048, "In": 0.042}, "rms_displacement_by_axis_at_298_K_Å": {"Y": {"c": 0.089, "perpendicular to c": 0.095}, "Cu": {"c": 0.109, "perpendicular to c": 0.1}, "In": {"c": 0.121, "perpendicular to c": 0.094}}}, "structure": {"cell": {"a": 7.501, "c": 3.747}, "sites": [["Y", "4g", 0.174, 0.674, 0], ["Cu", "4h", 0.3808, 0.8808, 0.5], ["In", "2b", 0, 0, 0.5]], "relaxed_in": "r²SCAN", "starting_structure": "a calculated one from the Materials Project"}, "ground_state": {"method": "r²SCAN", "program": "dft", "energy_above_hull_meV_per_atom": 0, "magnetic_order": "none"}, "notes_on_the_results": {"notes": ["The zone's boundary is listed only where a wave doubles the cell. The softest mode there has 61% of its kinetic energy on In and 30% on Y. In moves furthest.", "The spectrum has no gap wider than 6 cm⁻¹."]}, "run_times": {"this_property": ["r²SCAN single point (10 atoms, 512 k-points): 26 s on 4 vCPUs (AMD EPYC).", "r²SCAN single point, 33 runs: from 32 s (10 atoms, 512 k-points) to 5.1 min (40 atoms, 128 k-points) on 16 vCPUs (AMD EPYC), summing to 62 min.", "phonopy, phonon spectrum and thermal properties from given force constants (10 atoms): 2 s on 4 vCPUs (AMD EPYC).", "phonopy, phonon density of states from given force constants (10 atoms): 2 s on 4 vCPUs (AMD EPYC).", "phonopy, phonon dispersion from given force constants (10 atoms): 2 s on 4 vCPUs (AMD EPYC).", "Together these used 17 vCPU-hours."]}}